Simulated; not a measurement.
{"formula": "Tl2TiBr5Cl", "space_group": "I4mm", "property": "electric field gradients and quadrupole couplings", "method": {"name": "r²SCAN+rVV10", "program": "dft", "known_error": "In our tests on 74 crystals, 83 quadrupole couplings of various elements lay typically 10% from the measured ones, and within 25% four times in five, though small ones can be far off."}, "notes": ["The gradients are for atoms at rest. Vzz is the tensor's principal value of largest size. A coupling is the size of eQVzz/h, for the isotope's tabulated quadrupole moment Q (Stone, IAEA, INDC(NDS)-0833, 2021). A site's number counts its element's sites in the structure's order.", "Spin–orbit coupling is left out, which can move the gradients at and beside Tl. In our tests it moved some heavy elements' by next to nothing, and Bi's in Bi₂Se₃ by over half.", "We haven't compared a gradient at Tl with measurement, so the known error doesn't cover it.", "The remaining notes are on the crystal's structure and ground state.", "The gap of a halide in r²SCAN+rVV10 is typically 25 to 35% too narrow, by our tests."], "structure": {"cell": {"a": 7.256, "c": 9.91}, "sites": [["Tl", "4b", 0, 0.5, 0], ["Ti", "2a", 0, 0, 0.2539], ["Br", "2a", 0, 0, 1.0021], ["Br", "8c", 0.2446, 0.2446, 0.2496], ["Cl", "2a", 0, 0, 0.4872]], "relaxed_in": "r²SCAN+rVV10", "starting_structure": "a calculated one from the Alexandria database"}, "values": {"sites": {"Tl": {"Vzz_1e21_V_per_m2": 2.32, "asymmetry": 0.18}, "Ti": {"Vzz_1e21_V_per_m2": -1.79, "asymmetry": 0.0, "isotope": "49Ti", "quadrupole_coupling_size_MHz": 10.7, "highest_NQR_line_MHz": 2.29}, "Br1": {"Vzz_1e21_V_per_m2": 14.3, "asymmetry": 0.0, "isotope": "79Br", "quadrupole_coupling_size_MHz": 107, "highest_NQR_line_MHz": 53.3}, "Br2": {"Vzz_1e21_V_per_m2": 14.2, "asymmetry": 0.15, "isotope": "79Br", "quadrupole_coupling_size_MHz": 106, "highest_NQR_line_MHz": 53.3}, "Cl": {"Vzz_1e21_V_per_m2": 5.86, "asymmetry": 0.0, "Vzz_axis": "along c (towards a neighbouring Ti)", "isotope": "35Cl", "quadrupole_coupling_size_MHz": 11.6, "highest_NQR_line_MHz": 5.79}}}, "ground_state": {"method": "r²SCAN+rVV10", "program": "dft", "energy_above_hull_meV_per_atom": 5, "magnetic_order": "none"}, "notes_on_the_results": {"notes": ["By Löwdin's projections, Cl's p orbital along the axis of Vzz holds 1.73 electrons, and the two across it 1.83 each on average. These counts move charge from anions to cations, so they compare only between sites with like neighbours, and to about 0.03 electron. In our tests an imbalance of under 0.2 electron followed the gradient poorly."]}, "run_times": {"this_property": ["r²SCAN+rVV10 single point with electric field gradients (9 atoms, 144 k-points): 16 s on 4 vCPUs (Intel Xeon).", "r²SCAN+rVV10 single point (9 atoms, 144 k-points): 19 s on 4 vCPUs (Intel Xeon).", "Together these used 2.3 vCPU-minutes."]}}